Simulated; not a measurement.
{"formula": "Cs2AgVS4", "space_group": "Fddd", "property": "relaxed structure and ground state", "method": {"name": "r²SCAN+D3", "program": "dft", "in_general": "The crystal is relaxed with density functional theory in a plane-wave PAW code, using r²SCAN+D3, with spin. That is r²SCAN, a meta-GGA functional, with the D3(BJ) correction for dispersion forces. DFT starts from a learned potential's guess (PET-MAD or PET-OMat) where that lies near the starting structure, and from the starting structure too where the guess goes far. A few collinear magnetic orders are tried wherever a moment survives, and the relaxation keeps the starting symmetry unless such an order lowers it. All this is at 0 K, for perfectly ordered crystals, without zero-point energy, spin–orbit coupling or a Hubbard U. D3 adds an attraction between pairs of atoms, whose strength goes by their elements and their numbers of neighbours. It is used with Becke–Johnson damping and without its three-body term. D4 has one, but its pair terms differ too, since they depend on charges and have other fitted numbers. In the binding between layers, chains or molecules, that difference outweighed the triples in about half of 38 crystals that we compared. For some elements the pairs' strength can change abruptly with the number of neighbours, which put steps of up to 75 meV per atom in the energies of their measured crystals as we scaled the cells. Such steps turned up with Cr, Mn, Fe, Co, Ni, Ge, Mo, Tc, Ru, Pd, In, Sn, W, Re, Tl and Pb, though seldom with some of them."}, "values": {"volume_Å3_per_atom": 30.51, "density_g_per_cm3": 3.76, "formation_energy_eV_per_atom": -1.149, "band_gap_eV": 1.62, "least_direct_gap_eV": 1.79, "magnetic_order": "none"}, "structure": {"origin_choice": 2, "cell": {"a": 5.814, "b": 13.97, "c": 24.039}, "sites": [["Cs", "16g", 0.125, 0.125, 0.445], ["Ag", "8a", 0.125, 0.125, 0.125], ["V", "8b", 0.125, 0.125, 0.625], ["S", "32h", 0.0796, 0.2827, 0.9282]], "relaxed_in": "r²SCAN+D3", "starting_structure": "a measured one from the Crystallography Open Database", "before_relaxation": {"space_group": "Fddd", "origin_choice": 2, "cell": {"a": 5.846, "b": 13.943, "c": 24.241}, "sites": [["Cs", "16g", 0.125, 0.125, 0.446], ["Ag", "8a", 0.125, 0.125, 0.125], ["V", "8b", 0.125, 0.125, 0.625], ["S", "32h", 0.0788, 0.2821, 0.9278]]}}, "measured": ["Measured at an unlisted temperature: a = 5.846 Å, b = 13.943 Å and c = 24.241 Å (Tillinski et al., Zeitschrift für anorganische und allgemeine Chemie, 1998; COD 1509287). The relaxed volume is 1.2% smaller. In the measured cell, the relaxed fractional coordinates put every atom within 0.03 Å of its measured place."], "notes_on_the_results": {"notes": ["Relaxed Cs₂AgVS₄: space group Fddd, 16 atoms in the primitive cell, 30.51 Å³ per atom, 3.76 g/cm³", "Neighbours: Cs has 8 S at 3.46 to 3.88 Å. Ag has 4 S at 2.50 Å and 2 V at 2.91 Å [AgS₄ tetrahedron, angles 93 to 119°]. V has 4 S at 2.17 Å and 2 Ag at 2.91 Å [VS₄ tetrahedron, angles 107 to 114°]. S has 1 V at 2.17 Å, 1 Ag at 2.50 Å (V–S–Ag 77°) and 4 Cs at 3.46 to 3.88 Å.", "Formation energy: −1.149 eV per atom, from bcc Cs (space group Im-3m), fcc Ag (space group Fm-3m), bcc V (space group Im-3m) and orthorhombic S₈ (space group Fddd).", "Magnetism: no moments survive from a start with parallel spins.", "Band gap (r²SCAN+D3): 1.62 eV, indirect, from a point near k = (0.52, 0, 0.05) to Γ. The least direct gap is 1.79 eV, at a point near k = (0.51, 0, 0.05). Here k is in the reciprocal axes of the conventional cell."]}, "run_times": {"this_calculation": ["r²SCAN+D3 single point, 2 runs (16 atoms): 16 s (80 k-points) and 25 s (20 k-points, spin-polarised) on 4 vCPUs (AMD EPYC).", "r²SCAN+D3 relaxation (16 atoms, 20 k-points, 6 steps): 32 s on 4 vCPUs (AMD EPYC).", "r²SCAN+D3 single point with band energies, 3 runs (16 atoms, 20 k-points): from 7 s (bands at 46 k-points) to 12 s (bands at 29 k-points) on 16 vCPUs, summing to 27 s.", "s-dftd3, D3 dispersion energies at several volumes (16 atoms): 1 s on 4 vCPUs (AMD EPYC).", "Together these used 12 vCPU-minutes."]}}